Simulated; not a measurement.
{"formula": "ZrRuRhZn", "space_group": "Pmmm", "property": "optical response and colour of a metal", "method": {"name": "r²SCAN", "program": "dft", "known_error": "In our tests on 21 metals, its reflectance near 633 nm missed the measured one by 4 percentage points in the median, but by 19 to 28 in copper, TiN and AuAl₂, and in an earlier test by 38 in VN."}, "notes": ["The spectrum is that of independent particles, without local fields or spin–orbit coupling. The free electrons' damping isn't calculated, but taken as 0.1 eV. The transitions between bands are smeared by 0.1 eV, and their lifetimes, which would smooth peaks and dips, are left out.", "A reflectance is a flat surface's at normal incidence, and the colour is that of its mirror reflection in daylight. They and ε are means over polarisations. The film is free-standing and has that mean ε, and the sunlight is AM1.5G. The sphere is far smaller than the wavelength, and a value for a range is a mean over photon energy. The dip is the lowest clear local minimum from 390 to 750 nm, and its place is only rough.", "The lowest plasmon is taken as the first energy at which ε₁ rises through zero with an ε₂ under 2, or under 5 if that zero is sharp. The strongest peak of energy loss can lie far higher. Over 8 eV ε₁ often grazes zero, so the plasmon can be many eV wide, and another zero could have counted. Its energy hasn't been tested against measurement."], "structure": {"cell": {"a": 3.351, "b": 4.249, "c": 4.268}, "sites": [["Zr", "1a", 0, 0, 0], ["Ru", "1f", 0.5, 0.5, 0], ["Rh", "1d", 0.5, 0, 0.5], ["Zn", "1g", 0, 0.5, 0.5]], "relaxed_in": "r²SCAN", "starting_structure": "a calculated one from the Alexandria database"}, "values": {"unscreened_plasma_energy_of_free_electrons_eV": 4.67, "least_unscreened_plasma_energy_over_polarisations_eV": 4.33, "polarisation_of_plasmon_and_onset": "along c", "lowest_plasmon_eV": 13.61, "interband_onset_eV": null, "reflectance_percent": {"450 nm": 51, "550 nm": 52, "633 nm": 47, "650 nm": 46}, "permittivity_at_633_nm": {"ε1": 16, "ε2": 17}, "dip_in_reflectance": {"wavelength_nm": 720, "reflectance_percent": 43}, "interband_ε2": {"0.5 eV": 55, "0.75 eV": 33, "1 eV": 20, "1.25 eV": 19, "1.5 eV": 15, "2 eV": 19, "3 eV": 22, "5 eV": 13}, "colour_CIELAB": {"L*": 77, "a*": -4, "b*": 0, "C*": 4}, "sunlight_absorbed_by_an_opaque_piece_percent": 46, "daylight_through_a_10_nm_film_percent": 18, "width_of_hyperbolic_range_eV": 0.0, "absorption_of_a_small_sphere_in_water_um2_per_um3": {"400 to 700 nm": 8.6, "700 to 1350 nm": 6.5}, "mean_interband_ε2_from_800_to_2500_nm": 27}, "ground_state": {"method": "r²SCAN", "program": "dft", "energy_above_hull_meV_per_atom": 34, "magnetic_order": "none"}, "notes_on_the_results": {"notes": ["The free electrons' plasma energy is 4.67 eV (4.3 along a, 4.7 along b and 5.0 along c). The plasmon is given for light polarised along c, where the crystal conducts best. That polarisation's ε₁ first rises through zero at 1.10 eV, but with an ε₂ of 23 that is too damped to count as a plasmon. The lowest zero that is sharp, or has little loss, is the plasmon at 13.61 eV.", "Up to 8 eV, the mean ε₂ of the transitions between bands has local peaks of 26 at 2.4 eV and 26 at 3.2 eV. For light polarised along c, the ε₂ of the transitions between bands is already over 1 at 0.3 eV, the lowest energy that is looked at, so no onset is given. A clear window, in which it stays under 1 just above the plasmon, is looked for only where the plasmon lies under 5 eV.", "At 633 nm, depending on the polarisation, it reflects 49% along a, 46% along b and 46% along c, a contrast of 3 points.", "Between 0.5 and 5 eV, a small sphere of it in water absorbs with its most prominent peak at 1.52 eV, where its cross-section for each volume is 7.9 μm² per μm³ and ε is 3.4 + 14i for the polarisation that absorbs most. By 5 eV that cross-section has risen further, to 40. The sphere's plasmon needs ε₁ near −3.5 and a small ε₂.", "From 1.17 eV to 1.36 eV, ε₁ is negative for one polarisation and positive for another, and that is the widest of several such stretches. But to count as hyperbolic it has to be larger in size than ε₂ in both, and no such range is 0.05 eV wide. Within that stretch it comes nearest at 1.28 eV, where ε is 2.6 + 20i along a, 0.36 + 17i along b and −1.9 + 20i along c."]}, "run_times": {"this_property": ["r²SCAN single point with independent-particle optics (4 atoms, 882 k-points, 441-point k-mesh for the optics, 64 bands, k·p interpolation between the k-points): 51 s on 4 vCPUs (AMD EPYC)."]}}